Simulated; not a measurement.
{"title": "Electromigration: the electrons' wind on Ta as it jumps into a vacancy of TaSi2", "method": "Plane-wave PAW DFT, at 570 eV with a Fermi–Dirac smearing of 0.1 eV and no spin–orbit coupling, in a cell of 162 sites at the cold lattice. r²SCAN relaxed this named jump's ends, from shaken starts, and its path, by a nudged elastic band of five images that also tried three routes to the side, and searched its start and top for lower electronic states. Other routes through the crystal weren't searched here. On a spline through that band, and with no further relaxation, 17 images (half of them by symmetry) gave self-consistent Hamiltonians on 4×4×4 k-points, which the program projected on s, p and d orbitals on 2×2×2. The highest energy is that of a parabola through the top three. The wind is from our own script, and not from that program. It sets each Hamiltonian into the infinite crystal, solves for the scattered waves at the Fermi level (broadened by 0.06 eV) to all orders, fills them as a current would with one relaxation time for all, and sums their work on the atom and its yielding neighbours. Between images it interpolates the Hamiltonians by a cubic, and takes more points of that wherever the force peaks. PBEsol, RPBE and LAK take the same path, scaled to each one's own volume of the crystal, and start from the same spin state. This is a jump in the bulk, whereas atoms in a thin line mostly move along its boundaries and faces. LAK's energies aren't given.", "our tests": "From cells of 64 sites to ones of 108 or 125, r²SCAN's K changed by 1 to 11% for the own atoms of Al, Cu and Mo, by 9 µΩ·cm (over half of a value near zero) for Rh's, and by 40% for Ni in NiAl. From about 100 sites to twice as many, it changed by 7% for that jump and by 4% for one of Al in CuAl2. Twice as many images changed it by 2% or less for Mn in Cu and Nb in Al3Nb, by 3 and 12 µΩ·cm (17% and nearly all, of values near zero) for Ir in IrAl and Rh in RhSi, and by 6 to 48% for Co in Cu, Rh, Ir, W and Co2Si, whose electronic state seems to switch on the way. A band of 11 images changed it by at most 5% in five crooked jumps, and twice the broadening raised Mo's by 11%. On unrelaxed jumps in PBEsol, a rough second route through the program's own linear response gave the force at the top within about 15% in Cu and Al and 35% in Mo. The single relaxation time is untested, and matters most where electrons and holes nearly cancel.", "lab check": "This method missed its lab check. Against 14 firmly measured effective charges times resistivities, nearly all in noble or simple metals, the main method had the wrong sign in 1 (sodium, whose cold cell distorted), and erred by a factor of 1.7 on average, with a wrong sign counted as tenfold. Against 14 less certain ones it had the wrong sign in 4, and the factor was 3.3. In transition metals its sign was wrong in 3 of 4. Most measurements include the direct force, and laboratories differ severalfold. We found none for Ru, Mo, Rh, Ir, W or a compound.", "host": {"formula": "TaSi2", "structure": "C40", "space group": "P6_222 (180)", "a, b and c in r²SCAN, Å": [4.776, 4.776, 6.56]}, "jump": {"sites": "from the Ta site to another", "length, Å": 3.24, "in units of a, b and c": [0.5, 0.0, -0.33], "its path, in r²SCAN": "With its copies this jump leads through the whole crystal. The path bends 0.9 Å off the straight line."}, "result": {"about": "K is the current's work over the whole jump, divided by the jump's length, the charge e and the current density. It's negative where the atom is pushed along the electrons' flow, towards the anode, and K over the metal's resistivity is the wind's part of this jump's effective charge Z*. The field's direct force isn't in it. An element's measured Z* combines all the jumps that carry it through the crystal, and a solute's also has the flow of vacancies around it.", "the wind's coefficient K, in µΩ·cm, for a current along the jump": {"r²SCAN": -393, "PBEsol": -400, "RPBE": -396, "LAK": -381}, "K with the Fermi level 0.05 eV lower and higher, in r²SCAN": [-378, -396], "direction": "As calculated, with the current along the jump, the wind pushes it along the electrons' flow in each method, and their range is 5% of their mean. K's real sign may be the opposite, since this method often had the wrong sign against the few, uncertain measurements in transition metals.", "K for other currents, over the jump's length in their direction, in r²SCAN": {"along c": -477, "across c": -323}, "the size of its mean force at 10 MA/cm², in r²SCAN, eV/µm": 0.39, "the highest energy over the start, with no current, eV": {"r²SCAN": 5.62, "PBEsol": 5.56, "RPBE": 5.27}, "rates": {"about": "The common logarithm of (kT/h) exp(−E/kT), per second, for this jump once the vacancy is there, with the highest energy as E. The prefactor is assumed, so it may be a power of ten or two off. In our tests, larger cells changed such barriers by up to 7%, or by up to about 2.5 powers of ten at 105 °C.", "105 °C": {"r²SCAN": -62.0, "PBEsol": -61.2, "RPBE": -57.3}, "400 °C": {"r²SCAN": -28.9, "PBEsol": -28.5, "RPBE": -26.3}}}, "along the path, in r²SCAN": {"the atom's progress along the jump at each image, Å": [-0.03, 0.1, 0.26, 0.45, 0.68, 0.93, 1.17, 1.4, 1.62, 1.84, 2.07, 2.31, 2.56, 2.79, 2.98, 3.13, 3.27], "energy at each image, eV": [0.0, 0.31, 1.18, 2.65, 4.37, 5.38, 5.6, 5.61, 5.62, 5.61, 5.6, 5.38, 4.37, 2.65, 1.18, 0.31, 0.0], "K in each stretch between images, µΩ·cm": [-73, -41, -65, -204, -493, -885, -560, -406, -412, -574, -896, -494, -203, -65, -41, -73], "its nearest atoms in r²SCAN, Å": {"at the start": ["1 Si at 2.58", "1 Si at 2.59", "1 Si at 2.60", "1 Si at 2.61", "1 Si at 2.71", "4 Si at 2.72", "1 Si at 2.81"], "at the top": ["2 Si at 2.37", "2 Si at 2.55", "1 Si at 2.71", "1 Si at 2.72"]}, "the whole defect's resistivity, µΩ·cm per at.%": {"by our script, with Ziman's formula, along the jump": {"at the start": 62.4, "at the middle image": 103.0}, "at the start, as a mean over directions": {"by that formula": 69.9, "by the program's own solver, in r²SCAN": 69.0}}}, "series": ["The electrons' wind on the host atoms in conductors for wiring"], "structures, in r²SCAN": {"crystal": {"primitive vectors, Å": [[4.7755, 0.0, 0.0], [-2.3878, 4.1357, 0.0], [0.0, 0.0, 6.5604]], "atoms, Å": ["Ta -1.1939 2.0679 1.0934", "Ta 1.1939 2.0679 5.467", "Ta 2.3878 0 3.2802", "Si 2.3878 2.8239 3.2802", "Si -1.2517 3.4798 5.467", "Si 1.2517 3.4798 1.0934", "Si 0 1.3119 3.2802", "Si 3.6394 0.6559 5.467", "Si 1.1361 0.6559 1.0934"], "supercell, in primitive vectors": [[0, 0, -2], [0, -3, 0], [-3, -3, 0]]}, "the jump's two sites, Å": [[-1.1939, 2.0679, 1.0934], [1.1939, 2.0679, -1.0934]], "the atom and its nearest at the start, from its first site": ["Ta -0.013 0.007 0.028", "Si -1.194 0.76 2.194", "Si 1.209 -0.764 2.177", "Si 0.138 -1.375 -2.171", "Si -0.029 1.397 -2.187", "Si -0.054 2.715 -0.007", "Si -2.334 1.416 -0.005", "Si 2.387 1.274 -0.086", "Si 0.055 -2.716 0.005", "Si 2.389 -1.273 -0.084", "Si -2.439 -1.409 -0.002", "Ta 1.197 2.069 2.183", "Ta -1.194 -2.065 2.192", "Ta -2.392 0.004 -2.191", "Si 2.321 -2.634 -2.204", "Si -1.195 3.382 2.182", "Si 1.202 -3.366 2.183", "Si -2.315 2.716 -2.187"], "the atom and its nearest at the top, from its first site": ["Ta 1.182 0.939 -1.096", "Si -0.542 1.598 -2.577", "Si 2.921 1.588 0.375", "Si -0.151 2.759 0.091", "Si 2.537 2.749 -2.274", "Si 0.029 -1.282 -2.144", "Si 2.361 -1.278 -0.046", "Ta 1.182 2.05 -4.39", "Ta 1.206 2.049 2.201", "Si 1.274 -0.648 -4.268", "Si 1.114 -0.648 2.08", "Ta 0.004 4.123 -2.173", "Ta 2.384 4.122 -0.014", "Si -2.311 1.364 -0.014", "Si 4.701 1.362 -2.173", "Ta -2.443 -0.003 -2.216", "Ta 4.834 -0.005 0.031", "Si 0.048 -2.666 0.035", "Si 2.338 -2.663 -2.222", "Si -1.114 0.625 2.128", "Si 3.503 0.626 -4.312"]}, "run_times": ["r²SCAN relaxation of the perfect crystal (9 atoms): 12 s on 8 vCPUs (AMD EPYC).", "r²SCAN relaxations and nudged elastic band in the DFT code, in which at least one calculation stopped for want of memory (161 atoms): 7,230 s on 16 vCPUs (AMD EPYC).", "r²SCAN relaxations and nudged elastic band in the DFT code (161 atoms): 328 s on one H200.", "r²SCAN single points along a jump, with their models in local orbitals, in the DFT code (161 atoms): 703 s on one H100.", "PBEsol stresses of the perfect crystal, for its volume, in the DFT code (9 atoms): 28 s on 8 vCPUs (AMD EPYC).", "PBEsol single points along a jump, with their models in local orbitals, in the DFT code (161 atoms): 7,701 s on 32 vCPUs (Intel Xeon).", "RPBE stresses of the perfect crystal, for its volume, in the DFT code (9 atoms): 27 s on 8 vCPUs (AMD EPYC).", "RPBE single points along a jump, with their models in local orbitals, in the DFT code (161 atoms): 16,756 s on 32 vCPUs (Intel Xeon).", "LAK stresses of the perfect crystal, for its volume, in the DFT code (9 atoms): 35 s on 8 vCPUs (AMD EPYC).", "LAK single points along a jump, with their models in local orbitals, in the DFT code (161 atoms): 12,489 s on 32 vCPUs (Intel Xeon).", "r²SCAN residual resistivity in the DFT code (161 atoms): 899 s on 16 vCPUs (AMD EPYC)."]}